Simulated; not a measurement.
{"formula": "BaCu4S3", "space_group": "Pnma", "property": "band gap", "method": {"name": "HSE06, without phonons or spin–orbit coupling, but for the values that name the coupling", "program": "dft", "known_error": "In our tests on 80 compounds of Cu or Ag, HSE06 missed the measured gap by 0.35 eV on average, and was usually too narrow."}, "caution": "The crystal's structure or ground state is in some doubt; see the notes after the results.", "values": {"band_gap_eV": 1.68, "gap_type": "direct", "valence_top_at": "Γ", "conduction_bottom_at": "Γ", "least_direct_gap_eV": 1.68, "band_gap_with_spin_orbit_eV": 1.67}, "structure": {"cell": {"a": 10.302, "b": 4.007, "c": 14.156}, "sites": [["Ba", "4c", 0.2446, 0.25, 0.0004], ["Cu", "4c", 0.0344, 0.25, 0.3587], ["Cu", "4c", 0.185, 0.25, 0.748], ["Cu", "4c", 0.4355, 0.25, 0.7528], ["Cu", "4c", 0.4684, 0.25, 0.3496], ["S", "4c", 0.0599, 0.25, 0.6105], ["S", "4c", 0.248, 0.25, 0.3144], ["S", "4c", 0.4492, 0.25, 0.5983]], "relaxed_in": "r²SCAN", "starting_structure": "a measured one from the Crystallography Open Database"}, "ground_state": {"method": "r²SCAN", "program": "dft", "energy_above_hull_meV_per_atom": 10, "band_gap_eV": 0.94, "magnetic_order": "none"}, "notes_on_the_results": {"notes": ["The gap with spin–orbit coupling is HSE06's, less the 0.01 eV that the coupling takes from the gap in r²SCAN on this structure.", "The remaining notes are on the crystal's structure and ground state.", "The crystal's relaxation moved far from the starting structure.", "Its cell's c ends 7% longer than in the measured structure from which it began, which is beyond the usual error."]}, "run_times": {"this_property": ["HSE06 single point with band energies (32 atoms, 32 k-points, bands at 1 k-point): 76 s on 32 vCPUs (AMD EPYC).", "r²SCAN+SOC single point with band energies (32 atoms, 32 k-points, with a search for the band edges over many further k-points): 60 s on 16 vCPUs (AMD EPYC).", "Together these used 57 vCPU-minutes.", "Of these, the runs added for a study of the band edges with spin–orbit coupling (methods run: r²SCAN+SOC) used 16 vCPU-minutes.", "A calculation may also rest on runs that weren't added for it."]}}